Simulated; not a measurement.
{"formula": "GaAl3P4", "space_group": "P-43m", "property": "barrier to an ion's migration", "of": {"ion": "Al", "charge": 3, "mechanism": "vacancy", "path": "the easiest"}, "method": {"name": "HSE06 in a supercell, on paths from nudged elastic bands in the learned potential PET-MAD", "program": "The DFT code, with UPET 0.3.1 and ASE 3.30 for the paths", "known_error": "In our tests on 21 barriers of charged defects in insulators, nearly all of them vacancies, HSE06 missed the measured one by 0.16 eV on average and was too low in 17, where r²SCAN missed by 0.13 eV; none of those had a charge of over 2, for which supercells err more."}, "notes": ["The barrier is the least energy, above the lowest form of one isolated vacancy, at which the hops that were found join into an endless path. The energy to make the vacancy, its binding to other defects, and zero-point motion are left out.", "The potential's own values come from structures that the learned potential PET-MAD relaxed and DFT didn't. The potential was trained on r²SCAN, and has no notion of charge.", "HSE06 samples the supercell's whole zone with one special k-point.", "Within one search, any second potential only recalculates the energies, with no atom moved, and its figures aren't given here.", "Fixed settings of the search for hops, unless a run says otherwise: BFGS relaxes the defect's forms to 0.015 eV/Å or for 150 steps, whichever comes first. A band starts with 5 to 9 images between its ends, and has springs of 1 eV/Å² and the improved tangent. FIRE moves it to 0.3 eV/Å or for 25 steps, and then, with its top image climbing and looser limits for the others, to 0.04 eV/Å or for 80 steps. A band that passes a resting place is split there. A top image that hasn't settled is then moved on its own, by BFGS. A hop is given up if its ends relax to other places, if over 0.12 eV/Å is left on its top image, or if an atom jumps over 2.2 Å between images. In a larger cell BFGS relaxes each form and saddle to 0.01 eV/Å or for 110 steps, with a saddle kept from moving along its band. Any band still running 120 minutes into the search is stopped, and so is any relaxation at 180 minutes.", "Fixed settings of DFT's correction of a hop: it takes up to 10 quasi-Newton steps, which start from the potential's force constants and move no atom over 0.2 Å. They end once the next is predicted to change the energy by under 0.02 eV, or 0.06 after the last that is allowed, and that change is added. A saddle whose first forces reach 0.15 eV/Å (rms) is also tested by a step off it, if any step is left. HSE06 takes its own such steps after the semilocal functional's, from that one's geometry and force constants wherever it has settled the cell.", "The remaining notes are on the crystal's structure and ground state.", "The gap in r²SCAN is typically 20 to 30% too narrow, by our tests."], "caution": "Some of these results are doubtful; see the notes after them.", "structure": {"cell": {"a": 5.474}, "sites": [["Ga", "1a", 0, 0, 0], ["Al", "3c", 0, 0.5, 0.5], ["P", "4e", 0.2502, 0.2502, 0.2502]], "relaxed_in": "r²SCAN", "starting_structure": "an ordered model of a disordered alloy, made by putting other elements into a structure from the Materials Project or the Crystallography Open Database and relaxing it with the learned potential PET-OMat"}, "values": {"barrier_eV": 1.81, "path_crosses_the_crystal": "in all three directions", "hops_calculated_in_DFT": [{"between": "two Al sites", "length_Å": 3.87, "direction": "along ⟨110⟩", "saddle_above_the_lowest_form_eV": 1.81}], "neighbours_of_the_moving_ion": {"at_the_limiting_saddle": "2 P at 2.25 to 2.62 Å, 3 more P at 2.63 to 2.68 Å and 1 Ga at 3.07 Å", "nearest_other_atom_there": "Al at 3.08 Å", "nearest_P_there_had_they_not_moved": "1.99 to 2.82 Å", "nearest_P_when_it_is_on_its_lattice_site": "4 at 2.37 Å"}, "by_the_learned_potential_alone": {"barrier_without_size_correction_eV": null, "energies_along_the_limiting_hop_without_size_correction_eV": [0.0, 0.57, 1.22, 1.0, 0.76, 1.02, 0.97, 1.64, 1.64, 1.64, 1.52, 0.45, 0.0], "limiting_hop_bows_by_Å": 0.8}}, "ground_state": {"method": "r²SCAN", "program": "dft", "energy_above_hull_meV_per_atom": 3, "magnetic_order": "none"}, "notes_on_the_results": {"notes": ["The supercell has 64 atoms and repeats every 10.9 Å, with the crystal's lattice held. The vacancy is made by removing Al³⁺, against a uniform background charge, so no polaron goes with it. A real vacancy may take a lower charge than that. The lattice is r²SCAN's, and HSE06's own could give another barrier. The potential has no notion of charge, so its own energies may be those of another charge.", "The barrier isn't corrected for the strain between the defect and its periodic copies, which is often worth 0.1 eV. The potential's correction, from a cell of 256 atoms (19.0 Å), wasn't applied, since its energies, on structures that it relaxed and DFT didn't, shift there against each other by up to 0.47 eV, which is more than strain would explain, so the cell's size may matter more than usual. By a sum over point charges, the charge's interaction with its copies makes the barrier too high by about 1.3 eV divided by the static permittivity, which wasn't calculated.", "In the potential, and before any correction for the cell's size, the limiting hop has a resting place on the way, 0.88 eV below the saddle.", "For comparison, r²SCAN by the DFT code puts the limiting saddle 1.81 eV above the same form of the vacancy, in the same supercell, where HSE06 has 1.81.", "On the vacancy and the saddle as r²SCAN had relaxed them, HSE06 found forces of 0.10 and 0.03 eV/Å (rms), so small that the gain from relaxing was only estimated.", "The potential's own barrier has no value, since the top of a hop that may decide the barrier changes from 1.64 to 1.17 eV between supercells of 64 and 256 atoms. Taken as they stand, its energies give 1.64 eV in this supercell.", "The search follows a limited number of forms and hops, and can miss a lower path. Of 3 candidate hops, 1 was followed to a saddle."]}, "run_times": {"this_property": ["HSE06 single point, 3 runs: from 7 s (8 atoms, 32 k-points) to 34 s (63 atoms, 1 k-point, charged cell) on 16 vCPUs (AMD EPYC), summing to 74 s.", "r²SCAN single point, 11 runs: from 3 s (8 atoms, 32 k-points) to 18 s (63 atoms, 1 k-point, charged cell) on 4 vCPUs, summing to 2.3 min.", "The learned potential PET-MAD, relaxations and nudged elastic bands for a vacancy's hops (63 atoms, at least 1 path, minima and saddles relaxed again with 255 atoms): 5.3 min on 16 vCPUs (Intel Xeon).", "The learned potential PET-MAD, finite-difference Hessian to precondition DFT's steps, 2 runs (63 atoms): 33 to 35 s each on 4 vCPUs (Intel Xeon).", "Together these used 2.0 vCPU-hours."]}}